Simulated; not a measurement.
{"formula": "Cu2ScO4", "space_group": "I4_1/a", "property": "thermal expansion", "method": {"name": "the quasi-harmonic approximation to first order (Grüneisen's relation), by finite displacements in r²SCAN", "program": "The DFT code for the forces and stresses, with our own scripts for the phonons and their sums", "known_error": "In our test of r²SCAN on 31 insulators without moments, mostly simple and all bonded in three dimensions, the mean coefficient near 300 K was typically 9% from the measured one, and nine in ten were within 20%, while the seven whose axes were compared, all uniaxial, were typically 1 × 10⁻⁶/K off along an axis and 4 at worst, which a crystal that expands more may exceed."}, "notes": ["The phonons are frozen waves at 3 special wavevectors, in supercells of up to 28 atoms, with the crystal pulled and pushed by up to 0.8%.", "The modes and the stiffness are kept as at 0 K, so above 300 K a real crystal's coefficient usually rises further than these do.", "The full quasi-harmonic approximation, which lets the crystal soften as it swells and here, as a simplification, takes each frequency as a straight line in the strain, tends to overshoot in insulators.", "The listed modes are at the volume of 0 K, and their Grüneisen parameters are for pressure from all sides. A single mode's is less sure than a group's, above all at a low frequency.", "Left out are defects, melting and other changes of phase, and any anharmonicity beyond the modes' shift with strain.", "The spins are held in their order of 0 K at every temperature, so the change of volume as that order is lost, as in Invar, is left out too, as is their heat capacity.", "Heat's excitation of an ion's low-lying d or f levels isn't calculated, so where such levels are unequally filled the axes can be far off.", "A mean coefficient is over the directions, and at one temperature unless a range is named. The bulk moduli are Reuss's bound. Those at 0 and 300 K are the static lattice's at those temperatures' volumes, so they have only the softening that comes from swelling. The modes are grouped by frequency, and their Grüneisen parameters are weighted by heat capacity. Those, the thermal pressures and any compliances are at the volume of 0 K with zero-point motion, and the mean coefficient is the thermal pressure over three times the modulus there.", "Wavevectors q are in the reciprocal axes of the conventional cell.", "The remaining notes are on the crystal's structure and ground state.", "r²SCAN can choose the wrong magnetic order, or give one to a crystal that really has none."], "caution": "The crystal's structure or ground state is in some doubt; see the notes after the results.", "structure": {"origin_choice": 2, "cell": {"a": 5.434, "c": 9.365}, "sites": [["Cu", "8c", 0, 0, 0], ["Sc", "4b", 0, 0.25, 0.625], ["O", "16f", 0.1547, 0.0546, 0.8219]], "relaxed_in": "r²SCAN", "starting_structure": "a calculated one from the Alexandria database"}, "values": {"mean_linear_expansion_at_300_K_1e-6_per_K": 7.9, "expansion_by_axis_at_300_K_1e-6_per_K": {"a": 7.8, "b": 7.8, "c": 7.9}, "thermal_pressure_by_axis_at_300_K_MPa_per_K": {"a": 4.1, "b": 4.1, "c": 4.6}, "compliances_at_0_K_per_TPa": {"S11 + S12": 3.0, "S13": -0.97, "S33": 3.45}, "mean_linear_expansion_by_temperature_1e-6_per_K": {"100 K": 2.6, "200 K": 6.1, "300 K": 7.9, "400 K": 8.8, "500 K": 9.2, "700 K": 9.7, "1000 K": 10.0, "1300 K": 10.1}, "mean_linear_expansion_from_300_to_1000_K_1e-6_per_K": 9.4, "fully_quasi_harmonic_expansion_at_300_K_1e-6_per_K": 8.1, "mean_gruneisen_parameter_at_300_K": 1.33, "mean_frequency_by_third_of_the_modes_cm-1": {"lowest": 178, "middle": 351, "highest": 566}, "gruneisen_parameter_by_third_of_the_modes": {"lowest": 1.2, "middle": 1.6, "highest": 1.2}, "part_of_mean_expansion_by_third_of_the_modes_1e-6_per_K": {"lowest": 2.9, "middle": 3.2, "highest": 1.8}, "thermal_pressure_at_300_K_MPa_per_K": 4.2, "zero_point_swelling_percent_of_volume": 0.79, "volume_at_300_K_Å3_per_atom": 9.99, "density_at_300_K_g_per_cm3": 5.6, "static_bulk_modulus_GPa": 186, "bulk_modulus_at_0_K_GPa": 180, "bulk_modulus_at_300_K_GPa": 177, "heat_capacity_at_constant_pressure_at_300_K_J_per_K_mol_atoms": 19.2, "specific_heat_at_300_K_J_per_g_K": 0.571, "calculated_wavevectors": [{"at": "q = (1/2, 0, 1/2)", "percent_of_zone": 50.0, "modes_as_cm-1_and_gruneisen_parameter": [[107, 1.5], [115, 0.8], [132, 1.0], [145, 1.0], [155, 0.2], [164, 0.9], [174, 1.16], [187, 1.42], [198, 1.99], [202, 1.25], [206, 1.0], [214, 1.88], [226, 1.44], [246, 1.76], [247, 1.76], [265, 1.6], [283, 2.2], [305, 1.27], [323, 1.79], [337, 1.53], [346, 1.59], [357, 1.57], [377, 1.41], [388, 1.45], [403, 1.29], [418, 1.25], [439, 1.03], [443, 1.69], [475, 1.22], [487, 1.43], [501, 1.4], [511, 1.33], [531, 1.29], [548, 1.15], [554, 1.32], [574, 1.28], [576, 1.09], [599, 1.12], [623, 1.14], [641, 1.19], [644, 1.02], [650, 1.09]]}, {"at": "q = (1/2, 1/2, 0)", "percent_of_zone": 25.0, "modes_as_cm-1_and_gruneisen_parameter": [[130, 1.2], [130, 1.2], [142, 0.6], [142, 0.6], [165, 1.3], [165, 1.3], [177, 1.24], [177, 1.24], [193, 0.79], [193, 0.79], [204, 1.72], [204, 1.72], [234, 1.9], [234, 1.9], [269, 1.45], [269, 1.45], [282, 1.89], [282, 1.89], [330, 1.8], [330, 1.8], [347, 1.52], [347, 1.52], [385, 1.3], [385, 1.3], [411, 1.38], [411, 1.38], [423, 1.38], [423, 1.38], [462, 1.29], [462, 1.29], [517, 1.45], [517, 1.45], [547, 1.19], [547, 1.19], [565, 1.24], [565, 1.24], [591, 1.17], [591, 1.17], [627, 1.11], [627, 1.11], [653, 1.05], [653, 1.05]]}, {"at": "q = (1/2, 1/2, 0)", "percent_of_zone": 25.0, "modes_as_cm-1_and_gruneisen_parameter": [[134, 0.8], [134, 0.8], [147, 0.7], [147, 0.7], [170, 1.09], [170, 1.09], [184, 1.24], [184, 1.24], [190, 0.98], [190, 0.98], [201, 1.22], [201, 1.22], [243, 1.64], [243, 1.64], [268, 2.35], [268, 2.35], [281, 1.38], [281, 1.38], [332, 1.8], [332, 1.8], [354, 1.59], [354, 1.59], [387, 1.43], [387, 1.43], [391, 1.48], [391, 1.48], [426, 1.28], [426, 1.28], [468, 1.53], [468, 1.53], [514, 1.23], [514, 1.23], [530, 1.26], [530, 1.26], [560, 1.25], [560, 1.25], [598, 1.05], [598, 1.05], [642, 1.09], [642, 1.09], [653, 1.13], [653, 1.13]]}]}, "ground_state": {"method": "r²SCAN", "program": "dft", "energy_above_hull_meV_per_atom": 5, "magnetic_order": "antiferromagnetic"}, "notes_on_the_results": {"notes": ["As a check, a set that samples the zone more coarsely (one special wavevector, in a supercell of 28 atoms) gives a mean coefficient of 7.7 × 10⁻⁶/K and a mean Grüneisen parameter of 1.31, both at 300 K. Along an axis the two sets' coefficients differ by up to 0.7 × 10⁻⁶/K. Both sets were chosen by the learned potential PET-OMat, which gives 10.3 × 10⁻⁶/K for the mean coefficient at 300 K, on a structure that the potential relaxed and DFT didn't.", "In the coarser set of wavevectors, the Grüneisen parameters of the groups of modes differ by up to 0.11, and their mean frequencies by up to 2%.", "No mode at these wavevectors has a negative Grüneisen parameter.", "In DFT the crystal has no imaginary mode at the wavevectors that were calculated for these numbers, near the volume that zero-point motion gives it. It is stable throughout the zone in the learned potential PET-OMat, on a structure that the potential relaxed and DFT didn't.", "A wavevector is listed more than once where its magnetic state makes waves of that name unlike.", "A separate calculation of its harmonic spectrum, by frozen waves, found no imaginary mode at its own wavevectors.", "The remaining notes are on the crystal's structure and ground state.", "In its magnetic order, a distortion strains the crystal by up to 2.2% and shifts atoms by up to 0.04 Å, which is averaged out in the structure that is given.", "Without a U, the gap in r²SCAN of a compound with moments on an open d shell can be several times too narrow."]}, "run_times": {"this_property": ["The learned potential PET-OMat, relaxation, and quasi-harmonic phonons in supercells (14-atom unit cell): 71 s on 4 vCPUs (Intel Xeon).", "r²SCAN single point, 212 runs (spin-polarised): from 18 s (14 atoms, 441 k-points) to 2.5 min (28 atoms, 210 k-points) on 16 vCPUs, summing to 5.1 h.", "Together these used 82 vCPU-hours."]}}